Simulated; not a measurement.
{"formula": "Sc3Zr3MnAs2", "space_group": "P-62m", "property": "Bader charges", "method": {"name": "r²SCAN, with Bader's analysis of the density", "program": "our DFT code", "known_error": "In our tests on over 100 crystals, our DFT code's and VASP's mean charges of an element differed by 0.01 e in the median, and by about 0.3 e at most, in perchlorates, where our DFT code's match a calculation with all the electrons."}, "notes": ["A Bader charge is not an oxidation state: in a salt it's usually smaller, and in an alloy it also counts how the atoms share the space.", "Our own script averages the atoms' charges, and gives any maximum of the density on a bond between two like atoms of a non-metal or metalloid to those atoms.", "Electrons between the atoms, as in an electride, count as an atom's unless the density has a maximum there.", "The remaining notes are on the crystal's structure and ground state.", "r²SCAN can give a metal moments that are too large, or that the real one lacks, and can choose the wrong order."], "structure": {"cell": {"a": 7.375, "c": 3.773}, "sites": [["Sc", "3f", 0.2513, 0, 0], ["Zr", "3g", 0.5935, 0, 0.5], ["Mn", "1b", 0, 0, 0.5], ["As", "2c", "1/3", "2/3", 0]], "relaxed_in": "r²SCAN", "starting_structure": "a calculated one from the Open Quantum Materials Database"}, "values": {"mean_charges_e": {"Sc": 1.26, "Zr": 0.79, "Mn": -2.15, "As": -2.01}, "mean_basin_volumes_Å3": {"Sc": 12.1, "Zr": 20.1, "Mn": 26.2, "As": 27.5}}, "ground_state": {"method": "r²SCAN", "program": "our DFT code", "energy_above_hull_meV_per_atom": 74, "magnetic_order": "ferromagnetic"}, "run_times": {"this_property": ["Our DFT code, r²SCAN single point with Bader charges (9 atoms, 624 k-points, spin-polarised): 2.4 min on 4 vCPUs (Intel Xeon)."]}}